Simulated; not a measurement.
{"formula": "Sr4AlMoO8", "space_group": "Cmmm", "property": "vacancy", "of": {"defect": "Mo vacancy", "charge": 0}, "method": {"name": "r²SCAN+U (U = 2.7 eV on Mo) supercell, relaxed in a fixed cell", "program": "dft", "known_error": ""}, "notes": ["Only the neutral defect was calculated, though in a crystal with a gap a charged one may cost less.", "The remaining notes are on the crystal's structure and ground state.", "The gap in r²SCAN+U may be too narrow, but a U on Mo or W can also open a gap in a crystal that is really a metal.", "r²SCAN+U can choose the wrong magnetic order, or give one to a crystal that really has none.", "A U can give moments to a compound with one d electron that really has none, as it does the metal SrVO₃, and VO₂, whose ions really pair."], "caution": "Some of these results are doubtful; see the notes after them.", "structure": {"cell": {"a": 5.4, "b": 12.677, "c": 5.459}, "sites": [["Sr", "4i", 0, 0.3502, 0], ["Sr", "4j", 0, 0.1453, 0.5], ["Al", "2a", 0, 0, 0], ["Mo", "2c", 0.5, 0, 0.5], ["O", "4i", 0, 0.1545, 0], ["O", "4j", 0, 0.3396, 0.5], ["O", "8o", 0.25, 0, 0.2459]], "relaxed_in": "r²SCAN+U (U = 2.7 eV on Mo)", "starting_structure": "a guess, made by putting other elements into another crystal's structure, and relaxing or resizing it with learned potentials"}, "values": {"formation_energy_with_its_atom_put_in_its_element_eV": null, "element_as": null, "change_of_net_moment_muB": null}, "ground_state": {"method": "r²SCAN+U", "program": "dft", "energy_above_hull_meV_per_atom": 0, "magnetic_order": "antiferromagnetic"}, "notes_on_the_results": {"notes": ["Those differ slightly, which adds to the error of any difference between the runs, and can by itself fail a check.", "Its energy isn't settled. With the atom put back, the supercell doesn't return to the crystal's state, but stays 0.27 eV above it. In a supercell of 84 atoms that repeats every 10.9 Å, the calculation gave 5.93 eV for the vacancy, against Mo's fitted energy. Relaxed again without the vacancy, the supercell stays 0.27 eV above the undistorted crystal, so the vacancy is set against the undistorted one, with only 0.05 eV taken off for that. A lone vacancy's energy in this crystal may be very different, so nothing here counts as a value. A learned potential (PET-OMat) gave DFT its first guess. Five further starting structures for DFT had a new bond or two between the vacancy's anions, or one anion moved into the empty site. Those gave no clearly lower form."]}, "run_times": {"this_property": ["The learned potential PET-OMat, relaxations of a supercell with a vacancy (83 atoms, 1 defect position): 48 s on 16 vCPUs (AMD EPYC).", "r²SCAN+U relaxation in a fixed cell, 13 runs (8 k-points, spin-polarised): from 37 s (83 atoms, 5 steps) to 19 min (83 atoms, 32 steps) on 16 vCPUs, summing to 60 min.", "r²SCAN+U single point (28 atoms, 24 k-points, spin-polarised): 18 s on 4 vCPUs (Intel Xeon).", "r²SCAN+U single point, 3 runs: from 19 s (83 atoms, 16 k-points) to 72 s (84 atoms, 16 k-points, spin-polarised) on 16 vCPUs, summing to 1.9 min.", "r²SCAN+U relaxation in a fixed cell, 3 runs (83 atoms, 8 k-points, spin-polarised): from 8.9 min (11 steps) to 77 min (26 steps) on 16 vCPUs, summing to 2.3 h.", "Together these used 54 vCPU-hours.", "Its runs, timed or not, include those on the perfect crystal, but not any shared ones behind its element's energy."]}}